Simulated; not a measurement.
{"formula": "Sc2PtCuAl4", "space_group": "Amm2", "property": "relaxed structure and formation energy", "method": {"name": "r²SCAN", "program": "dft", "known_error": "On alloys and other crystals with few anions or none in our tests, it missed measured formation enthalpies by 0.05 eV per atom and volumes by 1.5% on average. Its competing phases and elements may have used one too. Put on one zero, their energies agreed within 0.13 meV per atom in nine of ten, but about one magnetic run in fifty ended in another state."}, "notes": ["A learned potential took the relaxation's first steps, and DFT finished it. No distortion of lower symmetry was looked for, except any that an order of spins or orbitals brings, so the crystal may be unstable against one.", "The values with spin–orbit coupling rest on a further run, with no atom moved. All the others leave it out.", "The hull is built from a list of measured and predicted phases of these elements, in the same method. Most of those were relaxed by a learned potential and then loosely by DFT, which in a few left the potential's cell as it was.", "In our tests the cohesive energies of 22 transition metals missed by 0.4 eV per atom on average, and a compound carries its elements' errors in proportion.", "The states at the Fermi level are averaged over about 0.1 eV.", "A label such as Sc1 counts that element's sites, in the structure's order.", "Our list of phases has no other structure of this formula, so none was compared."], "values": {"formation_energy_eV_per_atom": -0.773, "energy_above_hull_meV_per_atom": 0, "cohesive_energy_eV_per_atom": 4.77, "band_gap_eV": 0.0, "states_at_fermi_level_per_eV_per_atom": 0.28, "unenhanced_sommerfeld_coefficient_mJ_per_K2_per_mol_of_atoms": 0.66, "density_g_per_cm3": 5.65, "volume_Å3_per_atom": 16.76, "magnetic_order": "none", "formation_energy_with_spin_orbit_eV_per_atom": -0.771, "band_gap_with_spin_orbit_eV": 0.0, "states_at_fermi_level_with_spin_orbit_per_eV_per_atom": 0.29, "dimensions_of_bonding": 3, "is_polar": true, "nearest_neighbours_Å": {"Cu–Al": 2.48, "Pt–Al": 2.52, "Sc–Cu": 2.71, "Sc–Pt": 2.74}, "neighbours": {"Sc1": "3 Pt (1 at 2.74 and 2 at 2.96 Å), 10 Al (4 at 2.96, 2 at 3.10 and 4 at 3.23 Å), 2 Cu at 3.57 Å and 2 Sc at 3.62 Å", "Sc2": "3 Cu (1 at 2.71 and 2 at 2.99 Å), 10 Al (4 at 2.94, 2 at 3.11 and 4 at 3.19 Å), 2 Pt at 3.58 Å and 2 Sc at 3.62 Å", "Pt": "6 Al (2 at 2.52 and 4 at 2.56 Å) and 3 Sc (1 at 2.74 and 2 at 2.96 Å)", "Cu": "6 Al (2 at 2.48 and 4 at 2.54 Å) and 3 Sc (1 at 2.71 and 2 at 2.99 Å)", "Al1": "1 Cu at 2.48 Å, 2 Pt at 2.56 Å, 4 Al (1 at 2.71, 1 at 2.78 and 2 at 3.07 Å) and 5 Sc (2 at 2.94, 1 at 3.10 and 2 at 3.23 Å)", "Al2": "1 Pt at 2.52 Å, 2 Cu at 2.54 Å, 4 Al (1 at 2.61, 1 at 2.78 and 2 at 3.07 Å) and 5 Sc (2 at 2.96, 1 at 3.11 and 2 at 3.19 Å)"}, "lowest_mixture_of_other_formulas": [{"formula": "ScCuAl2", "space_group": "Cmcm", "share_of_atoms": 0.5, "formation_energy_eV_per_atom": -0.478, "structure_is_from": "Alexandria"}, {"formula": "ScPtAl2", "space_group": "Cmcm", "share_of_atoms": 0.5, "formation_energy_eV_per_atom": -1.048, "structure_is_by_analogy": true}], "energy_above_that_mixture_meV_per_atom": -10}, "structure": {"cell": {"a": 6.662, "b": 4.14, "c": 9.721}, "sites": [["Sc", "2a", 0, 0, 0], ["Sc", "2b", 0.5, 0, 0.1455], ["Pt", "2a", 0, 0, 0.2817], ["Cu", "2b", 0.5, 0, 0.8668], ["Al", "4c", 0.2035, 0, 0.7132], ["Al", "4c", 0.3042, 0, 0.4356]], "relaxed_in": "r²SCAN", "before_relaxation": {"source": "a calculated one from the Open Quantum Materials Database", "space_group": "Amm2", "cell": {"a": 6.642, "b": 4.168, "c": 9.776}, "sites": [["Sc", "2a", 0, 0, 0], ["Sc", "2b", 0.5, 0, 0.1483], ["Pt", "2a", 0, 0, 0.2819], ["Cu", "2b", 0.5, 0, 0.8697], ["Al", "4c", 0.2047, 0, 0.7121], ["Al", "4c", 0.3031, 0, 0.4391]]}}, "notes_on_the_results": {"notes": ["The formation energy is relative to hcp Sc (ferromagnetic in r²SCAN, unlike the real metal; the moments lower it by about 40 meV per atom), fcc Pt, fcc Cu and fcc Al.", "No lower state came from starting with parallel spins."]}, "run_times": {"relaxation_and_ground_state": ["The learned potential PET-MAD, first guess at the structure, which DFT may not use (8 atoms): 11 s on 4 vCPUs (AMD EPYC).", "r²SCAN single point, 5 runs (8 atoms): from 15 s (240 k-points, light settings) to 41 s (750 k-points) on 4 vCPUs (AMD EPYC), summing to 2.0 min.", "r²SCAN relaxation (8 atoms, 288 k-points, 6 steps): 21 s on 16 vCPUs (AMD EPYC).", "r²SCAN single point with band energies (8 atoms, 320 k-points, bands at 286 k-points): 11 s on 16 vCPUs (AMD EPYC).", "r²SCAN single point with density of states (8 atoms, 162 k-points, 1,296-point k-mesh for the density of states): 12 s on 16 vCPUs (AMD EPYC).", "r²SCAN+SOC single point with density of states (8 atoms, 162 k-points, 1,296-point k-mesh for the density of states): 37 s on 16 vCPUs (AMD EPYC).", "Together these used 31 vCPU-minutes."]}}